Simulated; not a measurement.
{"formula": "K2CdBrCl3", "space_group": "Immm", "property": "orbital make-up of the electronic states", "method": {"name": "r²SCAN+rVV10, with Löwdin's projections of the states", "program": "our DFT code", "known_error": "In our tests on 61 crystals, our DFT code and VASP agreed within 0.05 eV on a centre and 1 point on a share nine times in ten, but another choice of orbitals often changes a share by 10 to 60% of itself, and typically moves a centre by 0.1 eV, or by 0.3 for an early metal's d and 0.7 for a metal's p."}, "notes": ["Our DFT code projects the states on free atoms' orbitals, made orthogonal by Löwdin's method, and our own script averages over energy, so counts and shares are approximate.", "A shell's centre is the mean energy of the middle 80% of its filled states, over all its element's atoms, and its marks are the means around their 10% and 90% points. Its count includes its share of the bonds, so a formally empty shell has one too.", "In our tests against measurement (in arXiv:1505.05245 and arXiv:2007.11150), r²SCAN put the d states of Zn and Cd 1.6 to 3.2 eV too high.", "Energies are from the valence-band top, and states are counted down to −17 eV. A shell may have gaps between its marks, so its centre is a mean and needn't be a level. Weight in a distant band can pull a mark far out, and the centre too.", "The shares of the highest filled and the lowest empty state are means over any states that are degenerate with them. Those within 0.3 eV can differ, since a flatter band nearby can outweigh that state.", "These states are calculated without spin–orbit coupling, which would split Br 4p.", "The remaining notes are on the crystal's structure and ground state.", "The gap of a halide in r²SCAN+rVV10 is typically 25 to 35% too narrow, by our tests."], "caution": "Some of these results are doubtful; see the notes after them.", "structure": {"cell": {"a": 5.19, "b": 5.398, "c": 15.529}, "sites": [["K", "4i", 0, 0, 0.3605], ["Cd", "2a", 0, 0, 0], ["Br", "2d", 0.5, 0, 0.5], ["Cl", "2b", 0, 0.5, 0.5], ["Cl", "4i", 0, 0, 0.1663]], "relaxed_in": "r²SCAN+rVV10", "starting_structure": "a calculated one from the Alexandria database"}, "values": {"filled_shells": {"K 3p": {"electrons_per_atom": 6.0, "centre_eV": -11.94, "lower_mark_eV": -12.0, "upper_mark_eV": -11.9}, "Cd 4d": {"electrons_per_atom": 10.0, "centre_eV": -6.79, "lower_mark_eV": -7.1, "upper_mark_eV": -6.2}, "Br 4p": {"electrons_per_atom": 5.7, "centre_eV": -1.39, "lower_mark_eV": -3.3, "upper_mark_eV": -0.4}, "Cl 3p": {"electrons_per_atom": 5.7, "centre_eV": -1.15, "lower_mark_eV": -2.8, "upper_mark_eV": -0.4}}, "shares_within_0.3_eV_of_the_valence_band_top_percent": {"Cl 3p": 64, "Br 4p": 29, "Cd 4d": 6, "the rest": 1}, "shares_within_0.3_eV_of_the_conduction_band_bottom_percent": {"Cl 3p": 18, "Br 4p": 1, "the rest": 81}, "shares_of_the_highest_filled_state_percent": {"Br 4p": 54, "Cl 3p": 35, "Cd 4d": 10, "the rest": 1}, "shares_of_the_lowest_empty_state_percent": {"Cl 3p": 16, "the rest": 84}}, "ground_state": {"method": "r²SCAN+rVV10", "program": "our DFT code", "energy_above_hull_meV_per_atom": 72, "magnetic_order": "none"}, "notes_on_the_results": {"notes": ["The highest energy at which K 3p holds most of the states is −11.86 eV, and the next band begins 4.50 eV above that.", "The rest of the states lies in shells that aren't named, such as most elements' outer s, or in no orbital, as between the atoms. At the conduction-band bottom it is so large that the named shells are a poor description. Most metals' empty p shells aren't projected on, so their neighbours' counts and shares take in part of that weight."]}, "run_times": {"this_property": ["Our DFT code, r²SCAN+rVV10 single point with density of states (7 atoms, 5×5×5 k-mesh, 11×11×11 k-mesh for the density of states): 19 s on 16 vCPUs (Intel Xeon)."]}}